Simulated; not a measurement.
{"film": "amorphous Ga–Zn oxide (Ga:Zn = 2:1)", "defect": "one H in an oxygen vacancy", "method": "Plane-wave PAW DFT in VASP 6.6.1, with the potentials In_d, Ga_d_GW, Zn, O and H, at 450 eV, in a periodic amorphous cell of about 72 metal atoms, made self-consistent at the one k-point (¼, ¼, ¼). Each run begins with a rough one in PBEsol, which in a charged cell gives a BRMIX warning, as it starts from neutral atoms. Every run is a single point at a structure that r²SCAN relaxed in our DFT code, in a cell that a learned potential had quenched. A defect's structure is a minimum from a search about one site. It needn't be the lowest there, nor its charge the stable one. The cell has one defect for about 100 O, and a uniform background cancels any charge. Its O are matched to the perfect film's by the least movement, which also names any vacant site, and a distance from the defect is from the nearest of that site and its H. r²SCAN and LAK are meta-GGAs, and HSE06 is a screened hybrid. A hyperfine coupling, as ESR or ENDOR sees it, is between the cell's one unpaired electron and a nucleus, with the atoms at rest, scalar relativity and no spin–orbit coupling. It has an isotropic (Fermi contact) part and a dipolar one, and its principal values include both. The core's polarisation is included for O, and left out for the metals. The nuclear g-factors are 5.586 for ¹H, −0.758 for ¹⁷O, 1.231 for ¹¹⁵In, 1.344 for ⁶⁹Ga and 0.350 for ⁶⁷Zn, from PySCF's table. An atom's spin is that within its own sphere, so the atoms' spins add up to less than one, and H's small sphere holds only about 37% of a neutral H atom's. The spread is the share of the atoms over which the spin lies, by the participation ratio of their spins' sizes. The pattern's standard deviation is that in field of all the ESR lines together, resolved splittings included, from the couplings of all the cell's In, Ga and H, taken as those isotopes, over all directions, at a g of 2 and in a much greater field. It isn't one line's width, and where one nucleus gives most of it, ESR may see separate lines. In, Ga and Zn count as bonded to O within 2.65, 2.35 and 2.5 Å, and to H within 2.45, 2.2 and 2.25, and H to O within 1.3.", "film's_making": "The film is modelled by 8 cubic, periodic and stoichiometric cells of 168 atoms, with no surface and no hydrogen of their own. A learned potential cooled each from a melt, at 10 K/ps from 1,900 to 700 K, at no pressure. r²SCAN relaxed the cells to zero pressure, though a cube keeps a shear stress of about 1 GPa, and aged them: it put a vacancy (neutral, and +2) or a proton at each O, or a hydride beside each metal atom, relaxed, undid that and relaxed again, and kept any form that was over 0.04 eV lower with no O–O or metal–metal bond. A wider search can still find lower ones. A sputtered or ALD film isn't made so, and its structure may differ.", "known_errors": "Such a form is almost never the stable one, and many sites have none. Of about 2,100, 99% lay over the mean of the two neighbouring charges in HSE06, and a neutral H atom by 1.7 to 3.2 eV. In eight small radicals in r²SCAN, each element's largest principal values were on average within 3% of those of PySCF with all electrons. In another, whose spin lies in a p orbital of O, r²SCAN's isotropic part there was 50% too large, and HSE06's 4%. At a Zn with spin in its d shell, the core's term that is left out can exceed the isotropic coupling. In six defects' cells in r²SCAN, four k-points moved the largest isotropic coupling by at most 3%, though in three the gap closed, so a larger cell, which wasn't tried, might not hold the electron so. LAK's and HSE06's values are at r²SCAN's structure, and would differ at their own. No second code has repeated a film.", "lab_check": "Against the largest principal values at ten nuclei, of interstitial Zn in ZnSe, H in CaF₂, muonium in MgO and the radicals ZnH, GaO and InO, HSE06's median miss was 5%, with eight within 30%, which passes our bars of 15% and three quarters. r²SCAN's was 5%, and LAK's 6%. But the only Ga and In among them, in GaO and InO, were 46 and 68% too small in HSE06, 30 and 44% in r²SCAN, and 10 and 12% in LAK. We found no measured coupling of a vacancy, or in a film.", "series": "Hyperfine couplings: single H atoms in oxygen vacancies in amorphous Ga–Zn oxide (Ga:Zn = 2:1)", "cell": {"name": "cell 5, site 152", "atoms_with_no_defect": "Ga48 Zn24 O96", "side_Å": 12.79, "film's_density_g/cm³": 5.08}, "charge": "0", "hydrogen_is": "H on metal", "metals_about_the_vacant_site_in_the_perfect_film": "Ga2Zn", "atoms_within_4_Å_of_the_defect_or_described_below,_by_their_numbers_in_this_cell,_xyz_in_Å": "the vacant site: -0.39 -0.45 -0.45; H 167: 0.00 0.00 0.00; Ga 10: 0.32 -0.88 1.24; Zn 48: -1.92 0.02 -0.28; O 86: -1.08 -0.76 -2.00; Ga 12: 0.40 0.19 -2.36; O 89: -1.82 0.91 1.64; O 81: 2.06 0.06 -1.63; Zn 49: -0.01 1.91 1.86; O 128: 0.61 0.24 2.70; O 113: -1.05 -2.07 1.73; O 151: 1.61 2.19 0.67; O 144: 0.12 1.97 -2.06; O 124: 1.56 -2.20 1.35; O 164: -3.31 -1.50 -0.24; O 131: -2.77 1.56 -1.18; Zn 58: -2.25 -1.13 -3.46; Ga 41: 1.12 3.39 -0.65; Zn 63: 3.30 1.33 1.04; Ga 0: -1.63 2.81 -1.96; O 107: -0.76 3.70 -0.48; Zn 65: -2.96 -2.16 1.84; Ga 32: 3.44 -1.11 -1.37; Ga 9: 0.74 -0.29 -5.16; Zn 60: 0.84 2.69 5.86; O 96: 2.41 -0.99 -5.15", "about_this_form": ["A wider search in r²SCAN has since found a lower form at this site and charge."], "electrons": "one more than O²⁻, OH⁻, H⁻ and H₂ need", "energy_over_the_mean_of_the_two_neighbouring_charges'_forms_in_HSE06_in_dft,_which_is_positive_if_this_form_is_never_the_stable_one_eV": 1.47, "spin's_spread": {"r²SCAN": 0.046, "LAK": 0.047, "HSE06": 0.042}, "atom_with_the_most_spin_in_its_sphere": {"r²SCAN": "Ga 9", "LAK": "Ga 9", "HSE06": "Ga 9"}, "nuclei,_which_are_any_H_and_the_atoms_with_the_most_spin_or_contact_density": [{"nucleus": "¹H of atom 167", "neighbours_(and_how_many_O_each_metal_has)": "Ga at 1.56 Å (3 O), Zn at 1.95 Å (4 O); nearest O at 2.40 and 2.62 Å", "spin_in_s,_p_and_d": {"r²SCAN": "0.002 0.000 0.000", "LAK": "0.002 0.000 0.000", "HSE06": "0.001 0.000 0.000"}, "isotropic_coupling_MHz": {"r²SCAN": 7.5, "LAK": 6.7, "HSE06": 5.5}, "principal_values_MHz": {"r²SCAN": [5.9, 6.7, 9.9], "LAK": [5.1, 5.9, 9.1], "HSE06": [3.9, 4.6, 7.9]}}, {"nucleus": "⁶⁹Ga of atom 9", "neighbours": "O at 1.80, 1.90 and 1.95 Å; nearest metal Ga at 2.87 Å", "from_the_defect_Å": 4.85, "in_the_perfect_film": "O at 1.80, 1.86, 1.90 and 1.93 Å; nearest metal Ga at 3.09 Å", "moved_from_there_Å": 0.15, "spin_in_s,_p_and_d": {"r²SCAN": "0.072 0.091 0.016", "LAK": "0.072 0.091 0.015", "HSE06": "0.074 0.096 0.017"}, "isotropic_coupling_MHz": {"r²SCAN": 1370, "LAK": 1380, "HSE06": 1388}, "principal_values_MHz": {"r²SCAN": [1305, 1311, 1494], "LAK": [1312, 1316, 1513], "HSE06": [1321, 1326, 1518]}}, {"nucleus": "¹⁷O of atom 86", "neighbours_(and_how_many_O_each_metal_has)": "Ga at 1.79 Å (3 O), Zn at 1.91 Å (4 O), Zn at 2.07 Å (4 O)", "from_the_defect_Å": 1.72, "in_the_perfect_film": "Ga at 1.85 Å (4 O), Ga at 1.86 Å (4 O), Zn at 1.99 Å (4 O)", "moved_from_there_Å": 1.71, "spin_in_s,_p_and_d": {"r²SCAN": "0.004 0.099 0.000", "LAK": "0.004 0.103 0.000", "HSE06": "0.004 0.095 0.000"}, "isotropic_coupling_MHz": {"r²SCAN": -30.4, "HSE06": -26.0}, "principal_values_MHz": {"r²SCAN": [-10.9, -11.1, -69.3], "LAK": [-15.9, -16.7, -72.2], "HSE06": [-7.0, -7.4, -63.6]}}, {"nucleus": "⁶⁹Ga of atom 12", "neighbours": "O at 1.79, 1.82 and 1.83 Å; nearest metal Ga at 2.87 Å", "from_the_defect_Å": 2.15, "in_the_perfect_film": "O at 1.81, 1.82, 1.82 and 1.85 Å; nearest metal Zn at 3.14 Å", "moved_from_there_Å": 0.46, "spin_in_s,_p_and_d": {"r²SCAN": "0.020 0.058 0.019", "LAK": "0.018 0.056 0.019", "HSE06": "0.021 0.062 0.020"}, "isotropic_coupling_MHz": {"r²SCAN": 348, "LAK": 326, "HSE06": 357}, "principal_values_MHz": {"r²SCAN": [300, 307, 439], "LAK": [275, 280, 424], "HSE06": [307, 312, 451]}}, {"nucleus": "¹⁷O of atom 96", "neighbours_(and_how_many_O_each_metal_has)": "Ga at 1.80 Å (3 O), Ga at 1.87 Å (4 O), Ga at 2.05 Å (5 O)", "from_the_defect_Å": 5.49, "in_the_perfect_film": "Ga at 1.80 Å (4 O), Ga at 1.86 Å (4 O), Ga at 2.07 Å (5 O)", "moved_from_there_Å": 0.09, "spin_in_s,_p_and_d": {"r²SCAN": "0.004 0.061 0.000", "LAK": "0.005 0.064 0.000", "HSE06": "0.005 0.058 0.000"}, "isotropic_coupling_MHz": {"r²SCAN": -37.9, "LAK": -41.1, "HSE06": -36.5}, "principal_values_MHz": {"r²SCAN": [-25.2, -25.5, -62.9], "LAK": [-28.8, -28.9, -65.5], "HSE06": [-24.4, -24.8, -60.4]}}, {"nucleus": "⁶⁷Zn of atom 60", "neighbours": "O at 1.92, 1.94, 1.98 and 2.08 Å; nearest metal Ga at 2.90 Å", "from_the_defect_Å": 6.51, "in_the_perfect_film": "O at 1.93, 1.94, 1.99 and 2.09 Å; nearest metal Ga at 2.89 Å", "moved_from_there_Å": 0.07, "spin_in_s,_p_and_d": {"r²SCAN": "0.002 0.002 0.002", "LAK": "0.002 0.002 0.002", "HSE06": "0.002 0.002 0.001"}, "isotropic_coupling_MHz": {"r²SCAN": 9.7, "LAK": 8.6, "HSE06": 8.7}, "principal_values_MHz": {"r²SCAN": [8.9, 9.1, 11.1], "LAK": [7.8, 7.9, 9.9], "HSE06": [8.0, 8.2, 9.9]}}, {"nucleus": "⁶⁷Zn of atom 58", "neighbours": "O at 1.91, 1.95, 1.97 and 2.07 Å; nearest metal Ga at 2.98 Å", "from_the_defect_Å": 3.6, "in_the_perfect_film": "O at 1.95, 1.96, 1.99 and 2.03 Å; nearest metal Ga at 2.99 Å", "moved_from_there_Å": 0.25, "spin_in_s,_p_and_d": {"r²SCAN": "-0.002 -0.002 0.003", "LAK": "-0.003 -0.002 0.002", "HSE06": "-0.002 -0.002 0.002"}, "isotropic_coupling_MHz": {"r²SCAN": -10.0, "LAK": -10.6, "HSE06": -9.3}, "principal_values_MHz": {"r²SCAN": [-9.4, -10.1, -10.6], "LAK": [-9.9, -10.7, -11.1], "HSE06": [-8.7, -9.4, -9.7]}}], "ESR_pattern's_standard_deviation_mT": {"whole": {"r²SCAN": 56.7, "LAK": 56.9, "HSE06": 57.4}, "without_the_nucleus_that_adds_most": {"r²SCAN": 14.2, "LAK": 13.4, "HSE06": 14.5}}, "run_times": ["r²SCAN single point with spin, and hyperfine couplings, in VASP (168 atoms): 1,618 s on 16 vCPUs (Intel Xeon).", "LAK single point with spin, and hyperfine couplings, in VASP (168 atoms): 1,101 s on 16 vCPUs (Intel Xeon).", "HSE06 single point with spin, and hyperfine couplings, in VASP (168 atoms): 4,579 s on 32 vCPUs (AMD EPYC)."]}